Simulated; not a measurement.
{"formula": "Sr2RuZn6", "space_group": "P-3m1", "property": "electric field gradients and quadrupole couplings", "method": {"name": "r²SCAN", "program": "dft", "known_error": "In our tests on 74 crystals, 83 quadrupole couplings of various elements lay typically 10% from the measured ones, and within 25% four times in five, though small ones can be far off."}, "notes": ["The gradients are for atoms at rest. Vzz is the tensor's principal value of largest size. A coupling is the size of eQVzz/h, for the isotope's tabulated quadrupole moment Q (Stone, IAEA, INDC(NDS)-0833, 2021)."], "caution": "Some of these results are doubtful; see the notes after them.", "values": {"sites": {"Sr": {"Vzz_1e21_V_per_m2": 2.8, "asymmetry": 0.0, "isotope": "87Sr", "quadrupole_coupling_size_MHz": 20.7, "highest_NQR_line_MHz": 3.44}, "Ru": {"Vzz_1e21_V_per_m2": 0.57, "asymmetry": 0.0, "isotope": "101Ru", "quadrupole_coupling_size_MHz": 6.35, "highest_NQR_line_MHz": 1.91}, "Zn": {"Vzz_1e21_V_per_m2": -4.7, "asymmetry": 0.12, "Vzz_axis": "towards a neighbouring Ru", "isotope": "67Zn", "quadrupole_coupling_size_MHz": 13.9, "highest_NQR_line_MHz": 4.15}}}, "structure": {"cell": {"a": 5.947, "c": 5.838}, "sites": [["Sr", "2d", "1/3", "2/3", 0.15], ["Ru", "1a", 0, 0, 0], ["Zn", "6i", 0.1666, 0.8334, 0.6716]], "relaxed_in": "r²SCAN", "starting_structure": "a calculated one from the Alexandria database"}, "ground_state": {"method": "r²SCAN", "program": "dft", "energy_above_hull_meV_per_atom": 91, "magnetic_order": "none"}, "notes_on_the_results": {"notes": ["Among the atoms of Zn, Vzz lies along 3 different directions.", "At Sr and Ru, a coarser mesh of k-points may change the gradient by up to a quarter, or by 0.04 × 10²¹ V/m² where it is small."]}, "run_times": {"this_property": ["r²SCAN single point with electric field gradients, 2 runs (9 atoms): 9 s (1,152 k-points) and 17 s (2,688 k-points) on 16 vCPUs (AMD EPYC)."]}}